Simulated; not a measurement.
{"formula": "MgTi23O40", "space_group": "Cm", "property": "a calculation that gave no result", "of": {"calculation": "a slab", "settings": {"faces": 3, "most_electrons": 3000, "hybrid_electrons": 1200, "states": true, "thickness": 12, "hybrid": true}, "face": "(0 1 0)", "cut": "1 of 2"}, "method": {"name": "a slab, for the crystal as relaxed in r²SCAN+U (U = 1.4 eV on Ti)", "program": "dft"}, "notes": ["The remaining notes are on the crystal's structure and ground state.", "r²SCAN+U can choose the wrong magnetic order, or give one to a crystal that really has none.", "A U can give moments to a compound with one d electron that really has none, as it does the metal SrVO₃, and VO₂, whose ions really pair."], "caution": "The crystal's structure or ground state is in some doubt; see the notes after the results.", "structure": {"cell": {"a": 10.607, "b": 19.983, "c": 7.658, "beta": 111.13}, "sites": [["Mg", "2a", -0.0085, 0, -0.0054], ["Ti", "2a", 0.0001, 0, 0.499], ["Ti", "2a", 0.5004, 0, -0.0019], ["Ti", "2a", 0.4931, 0, 0.4966], ["Ti", "4b", 0.1138, 0.2502, 0.3061], ["Ti", "4b", 0.113, 0.2503, 0.8076], ["Ti", "4b", 0.1664, 0.0934, 0.3276], ["Ti", "4b", 0.169, 0.0921, 0.8355], ["Ti", "4b", 0.1689, 0.4073, 0.3348], ["Ti", "4b", 0.1695, 0.4068, 0.8338], ["Ti", "4b", 0.442, 0.1569, 0.9697], ["Ti", "4b", 0.4419, 0.1568, 0.4697], ["Ti", "4b", 0.4456, 0.343, 0.4723], ["Ti", "4b", 0.4416, 0.3444, 0.9693], ["O", "2a", 0.0683, 0, 0.2948], ["O", "2a", 0.0657, 0, 0.7689], ["O", "2a", 0.5733, 0, 0.2877], ["O", "2a", 0.5747, 0, 0.7847], ["O", "4b", 0.0363, 0.2491, 0.5177], ["O", "4b", 0.0358, 0.2503, 0.0187], ["O", "4b", 0.1107, 0.0892, 0.0625], ["O", "4b", 0.1131, 0.0888, 0.5486], ["O", "4b", 0.116, 0.4109, 0.0503], ["O", "4b", 0.1085, 0.4098, 0.5609], ["O", "4b", 0.2683, 0.3165, 0.3852], ["O", "4b", 0.2542, 0.1812, 0.3737], ["O", "4b", 0.2537, 0.3181, 0.8731], ["O", "4b", 0.2668, 0.1848, 0.8871], ["O", "4b", 0.3421, 0.4328, 0.9177], ["O", "4b", 0.3553, 0.0683, 0.9283], ["O", "4b", 0.3422, 0.0653, 0.418], ["O", "4b", 0.3602, 0.4336, 0.4304], ["O", "4b", 0.4959, 0.3393, 0.2537], ["O", "4b", 0.5017, 0.1594, 0.2426], ["O", "4b", 0.5011, 0.3407, 0.743], ["O", "4b", 0.4936, 0.1614, 0.7531]], "relaxed_in": "r²SCAN+U (U = 1.4 eV on Ti)", "starting_structure": "a calculated one from the Materials Project"}, "ground_state": {"method": "r²SCAN+U", "program": "dft", "energy_above_hull_meV_per_atom": 0, "magnetic_order": "antiferromagnetic", "kind_of_order_is_decided_in_this_method": false}, "notes_on_the_results": {"notes": ["The slab of (0 1 0) gave no values. A run needed more time or memory than it was given.", "The remaining notes are on the crystal's structure and ground state.", "The magnetic order is undecided, since the lowest states are too close to rank with confidence.", "Against the structure on which the magnetic orders were first compared, the lowest one's relaxation shifts atoms by up to 0.12 Å."]}, "run_times": {"this_calculation": ["The learned potential PET-OMat, first guess at the structure, which DFT may not use (128 atoms): 23 s on 4 vCPUs (AMD EPYC).", "The learned potential PET-OMat, screening and relaxations of candidate slabs, 2 runs: 15 s (at most 96 atoms) and 3.8 min (at most 200 atoms, 1 face) on 16 vCPUs (AMD EPYC).", "r²SCAN+U single point, out of memory, 2 runs (256 atoms, 12 k-points, spin-polarised, cell with vacuum): 21 to 69 s each on 32 vCPUs.", "r²SCAN+U single point, with its SCF unconverged, 2 runs (256 atoms, 12 k-points, spin-polarised, cell with vacuum): 6.8 to 13 h each on 32 vCPUs (Intel Xeon).", "r²SCAN+U single point with band energies, 2 runs (128 atoms, bands at 1 k-point, spin-polarised): 48 s (6 k-points) and 1.7 min (12 k-points) on 16 vCPUs (AMD EPYC).", "HSE06 single point with band energies (128 atoms, 6 k-points, bands at 3 k-points, spin-polarised): 7.3 min on 32 vCPUs (AMD EPYC).", "Together these used 640 vCPU-hours."]}}